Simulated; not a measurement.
{"formula": "FeRh2IrO8", "space_group": "Cmmm", "property": "band gap", "method": {"name": "HSE06, without phonons or spin–orbit coupling", "program": "dft", "known_error": "In our tests HSE06 left no gap in two magnets that are measured to have one of about 1 eV or more."}, "notes": ["The calculation keeps the crystal's symmetry, so it could miss a gap that needs orbitals or charges to order, or atoms to pair.", "Spin–orbit coupling, which is left out, can open a gap in a partly filled 4d or 5d shell.", "An atomic sphere holds only a third to three quarters of a 4d or 5d ion's spin.", "The remaining notes are on the crystal's structure and ground state.", "r²SCAN+U can choose the wrong magnetic order, or give one to a crystal that really has none."], "caution": "Some of these results are doubtful; see the notes after them.", "values": {"band_gap_eV": 0.0, "sizes_of_the_largest_moments_within_atomic_spheres_μB": {"Fe": 3.99, "Rh": 0.5, "O": 0.19}}, "structure": {"cell": {"a": 6.365, "b": 6.375, "c": 6.189}, "sites": [["Fe", "2a", 0, 0, 0], ["Rh", "4l", 0, 0.5, 0.2488], ["Ir", "2d", 0, 0, 0.5], ["O", "4g", 0.3084, 0, 0], ["O", "4h", 0.3014, 0, 0.5], ["O", "8n", 0, 0.1942, 0.2533]], "relaxed_in": "r²SCAN+U (U = 2.5 eV on Fe)", "starting_structure": "a calculated one from the Alexandria database"}, "ground_state": {"method": "r²SCAN+U", "program": "dft", "energy_above_hull_meV_per_atom": 23, "band_gap_eV": 0.0, "band_gap_with_spin_orbit_eV": 0.0, "magnetic_order": "antiferromagnetic"}, "notes_on_the_results": {"notes": ["Those differ slightly, which adds to the error of any difference between the runs, and can by itself fail a check.", "HSE06's state is the lower of two that were found with the d or f orbitals filled differently, by 86 meV per atom.", "The remaining notes are on the crystal's structure and ground state.", "The crystal comes out as a metal with its U, which suits insulators: a U favours moments, and an order of charges or orbitals that would open a gap can be missed."]}, "run_times": {"this_property": ["HSE06 single point with band energies (24 atoms, 75 k-points, bands at 12 k-points, spin-polarised): 17 min on 16 vCPUs (AMD EPYC).", "PBEsol+U single point, 6 runs (24 atoms, 16 k-points, spin-polarised): 9 to 14 s each on 4 vCPUs (AMD EPYC), summing to 69 s.", "PBEsol+U search for the lowest filling of the orbitals (24 atoms, 16 k-points, spin-polarised, light settings): 1.9 min on 4 vCPUs (AMD EPYC).", "HSE06 single point with band energies (24 atoms, 75 k-points, bands at 12 k-points, spin-polarised): 3.5 min on 16 vCPUs (AMD EPYC).", "Together these used 5.8 vCPU-hours."]}}